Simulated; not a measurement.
{"formula": "YF3", "space_group": "Pnma", "property": "Seebeck coefficient against doping and temperature", "of": {"carriers": "electrons"}, "method": {"name": "Boltzmann equation at a constant relaxation time, on HSE06's bands with spin–orbit coupling, as our own script fitted them to its levels and r²SCAN's", "program": "The DFT code and BoltzTraP2 26.3.1", "known_error": "In our only tests with gaps over 1 eV in r²SCAN, on three oxides and TiCoSb, whose gaps reach 2.2 eV, it fell short of all 14 measured coefficients, typically by a third."}, "notes": ["BoltzTraP2 interpolated the bands from 104 k-points that symmetry leaves distinct, and misses further points near the edges by about 3 meV.", "Each mass is that of one parabolic band with as many electrons and the same conductivity or Seebeck coefficient.", "The values without an axis are for grains of all orientations side by side.", "While one sign of carrier conducts, the coefficient depends on how the relaxation time changes with energy, and not on its length. The second set of values has scattering in proportion to the density of states, which in doped crystals missed measurements by more, nearly always falling short, and sometimes had the wrong sign.", "Doping only moves the Fermi level in the static crystal's bands, which is crude at 10²¹ per cm³. Phonon drag and polarons are left out, and whether the crystal can be so doped or so heated isn't calculated.", "The remaining notes are on the crystal's structure and ground state.", "The gap of a halide in r²SCAN is typically 25 to 35% too narrow, by our tests."], "caution": "Some of these results are doubtful; see the notes after them.", "values": {"net_doping_per_cm3": [1e+18, 1e+19, 1e+20, 1e+21], "seebeck_coefficient_microvolt_per_K": {"300 K": [-728, -529, -332, -142], "600 K": [-794, -596, -397, -201], "900 K": [-829, -630, -432, -234]}, "seebeck_coefficient_with_scattering_by_density_of_states_microvolt_per_K": {"300 K": [-689, -491, -295, -112], "600 K": [-759, -561, -363, -167], "900 K": [-797, -598, -400, -203]}, "seebeck_coefficient_by_axis_microvolt_per_K": {"a": {"300 K": [-720, -522, -325, -146], "600 K": [-836, -638, -440, -253], "900 K": [-892, -694, -496, -301]}, "b": {"300 K": [-730, -532, -335, -146], "600 K": [-795, -596, -398, -201], "900 K": [-825, -627, -428, -230]}, "c": {"300 K": [-726, -528, -330, -139], "600 K": [-787, -588, -390, -193], "900 K": [-819, -620, -422, -224]}}, "conductivity_over_relaxation_time_1e18_per_ohm_m_s": {"300 K": [0.0098, 0.098, 0.98, 9.2], "600 K": [0.0079, 0.079, 0.78, 7.3], "900 K": [0.0062, 0.062, 0.61, 5.8]}, "conductivity_over_relaxation_time_by_axis_1e18_per_ohm_m_s": {"a": {"300 K": [0.002, 0.02, 0.2, 1.8], "600 K": [0.0018, 0.018, 0.18, 1.8], "900 K": [0.0018, 0.018, 0.18, 1.8]}, "b": {"300 K": [0.012, 0.12, 1.2, 11], "600 K": [0.0099, 0.099, 0.98, 9.3], "900 K": [0.0077, 0.077, 0.76, 7.2]}, "c": {"300 K": [0.015, 0.15, 1.5, 14], "600 K": [0.012, 0.12, 1.2, 11], "900 K": [0.009, 0.09, 0.89, 8.3]}}, "fermi_level_above_the_conduction_band_bottom_eV": {"300 K": [-0.16, -0.1, -0.04, 0.04], "600 K": [-0.37, -0.25, -0.13, 0.0], "900 K": [-0.61, -0.43, -0.25, -0.06]}, "conductivity_mass_in_electron_masses": {"300 K": [2.9, 2.9, 2.9, 3.1], "600 K": [3.6, 3.6, 3.6, 3.8], "900 K": [4.6, 4.6, 4.6, 4.9]}, "seebeck_mass_in_electron_masses": {"300 K": [6.1, 6.1, 6.1, 5.7], "600 K": [5.1, 5.1, 5.1, 4.9], "900 K": [4.5, 4.5, 4.5, 4.3]}, "highest_power_factor_over_relaxation_time_1e10_W_per_m_K2_s": {"300 K": 19, "600 K": 30, "900 K": 32}, "doping_at_that_power_factor_per_cm3": {"300 K": 7e+20, "600 K": 1e+21, "900 K": 1e+21}, "seebeck_coefficient_at_that_power_factor_microvolt_per_K": {"300 K": -166, "600 K": -201, "900 K": -234}, "gap_of_these_bands_eV": 10.25}, "structure": {"cell": {"a": 6.376, "b": 6.863, "c": 4.377}, "sites": [["Y", "4c", 0.1311, 0.25, 0.062], ["F", "4c", 0.4774, 0.25, 0.9118], ["F", "8d", 0.1653, 0.5632, 0.8796]], "relaxed_in": "r²SCAN", "starting_structure": "a measured one from the Crystallography Open Database"}, "ground_state": {"method": "r²SCAN", "program": "dft", "energy_above_hull_meV_per_atom": 0, "magnetic_order": "none"}, "notes_on_the_results": {"notes": ["The bands are r²SCAN's, corrected by a fit to HSE06's own levels at 40 k-points. Near the edges the fit misses a point that is left out of it by about 5 meV, on average.", "The bands have a gap of 10.25 eV, against a gap of 8.67 eV in r²SCAN with spin–orbit coupling.", "Within 0.3 eV of their bottom, the conduction bands have minima at the zone-boundary point k = (0, 0, 0.5) (one valley, shared by 2 bands), at Γ (one valley), at the zone-boundary point k = (0, 0.5, 0) (one valley, 0.23 eV higher) and at the zone-boundary point k = (0.5, 0, 0) (one valley, 0.25 eV higher). Here k is in the reciprocal axes of the conventional cell. Valleys with a barrier of under 15 meV between them count as one.", "The highest power factor is sought among the dopings of 10¹⁷ to 10²¹ per cm³ that give the coefficient the carriers' own sign, and leave the Fermi level within 0.5 eV of the gap. At 600 and 900 K it is still rising at one of those limits."]}, "run_times": {"this_property": ["r²SCAN+SOC single point with band energies, 4 runs (16 atoms, 48 k-points): from 22 s (bands at 12 k-points) to 1.9 min (bands at 85 k-points) on 16 vCPUs, summing to 4.1 min.", "Gaussian-process model of a hybrid's correction to the bands, 3 runs: 1 to 2 s each on 4 vCPUs, summing to 5 s.", "HSE06+SOC single point with band energies, 2 runs (16 atoms, 24 k-points, light settings): 4.1 min (bands at 12 k-points) and 11 min (bands at 18 k-points) on 16 vCPUs.", "BoltzTraP2, band interpolation and Boltzmann transport (16 atoms, 26 bands, 104 irreducible k-points): 6 s on 4 vCPUs (AMD EPYC).", "BoltzTraP2, band interpolation and search for valleys (16 atoms, 26 bands, 104 irreducible k-points): 2 s on 4 vCPUs (AMD EPYC).", "Together these used 5.2 vCPU-hours."]}}